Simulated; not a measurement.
{"formula": "Ca3SnO", "space_group": "Pm-3m", "property": "surface energy and band edges", "of": {"face": "(1 0 0)", "termination": "half a plane of Ca2O, with CaSn at 2.41 Å beneath it as cut"}, "method": {"name": "r²SCAN on a slab, with HSE06 for the band edges that are marked so", "program": "dft", "known_error": "In our tests on ten faces, ionisation energies were on average 0.4 eV off in HSE06 and 0.8 in r²SCAN, and up to 1.1 and 1.7 too low (MgO), and seven faces' affinities 0.3 and 0.4 eV off on average, and up to 0.9 and 1.2; the surface energy is untested."}, "notes": ["The band edges given are the crystal's own.", "The surface stress is rough: in our test on one face of a metal, it went from 0.8 to 1.9 N/m with the mesh and the thickness.", "The cut leaves half of one plane on each side, and a face that ends in a whole plane can have very different values.", "The cut breaks 17.2 Ca–Sn (3.41 Å) and 8.6 Ca–O (2.41 Å) bonds per nm², for the two new faces together.", "The slab is bare and stoichiometric. A learned potential (PET-OMat) chose its cut and starting positions, from which r²SCAN relaxed it, with its middle held. A reconstruction may have been missed.", "The remaining notes are on the crystal's structure and ground state.", "With spin–orbit coupling a gap in r²SCAN is usually too narrow, so it needn't be nearer the real one than the gap without."], "caution": "Some of these results are doubtful; see the notes after them.", "structure": {"cell": {"a": 4.817}, "sites": [["Ca", "3c", 0, 0.5, 0.5], ["Sn", "1a", 0, 0, 0], ["O", "1b", 0.5, 0.5, 0.5]], "relaxed_in": "r²SCAN", "starting_structure": "a measured one from the Crystallography Open Database", "slab": {"atoms": 50, "thickness_A": 24.1, "surface_cell": {"a": 4.82, "b": 9.63, "gamma": 90.0}}}, "values": {"surface_energy_J_per_m2": 1.1, "ionisation_energy_eV": 1.65, "electron_affinity_eV": 1.51, "ionisation_energy_hse06_eV": 1.62, "electron_affinity_hse06_eV": 1.25, "work_function_eV": 1.78, "gap_at_face_eV": 0.0, "tensile_surface_stress_averaged_over_directions_N_per_m": 0.4, "outer_atoms_move_out_from_slab_middle_A": {"Ca": -0.21, "O": -0.16}}, "ground_state": {"method": "r²SCAN", "program": "dft", "energy_above_hull_meV_per_atom": 0, "magnetic_order": "none"}, "notes_on_the_results": {"notes": ["The ionisation energy lies outside the usual range, so it may be wrong.", "The face has states of its own at the Fermi level. Moments or a larger reconstruction could open a gap and lower the energy.", "In the slab's middle the Fermi level lies 0.1 eV under the crystal's gap. In a thick crystal, charge would pass between the face and the inside and bend the bands, so the ionisation energy and the affinity may be too low by about as much.", "HSE06 was run on a mesh that is coarse for a slab with no gap, so its band edges are less sure.", "The values leave out spin–orbit coupling, which takes the crystal's gap from 0.14 to 0.00 eV, and can move both band edges. If it inverts the bands, the real face may have states that cross the gap.", "Another cut of this face, which the learned potential puts about as low or lower, wasn't calculated to the end or failed a check.", "The remaining notes are on the crystal's structure and ground state.", "In r²SCAN, a gap as narrow as this crystal's is often half the real one, or less."]}, "run_times": {"this_property": ["The learned potential PET-OMat, first guess at the structure, which DFT may not use (5 atoms): 10 s on 4 vCPUs (Intel Xeon).", "The learned potential PET-OMat, screening and relaxations of candidate slabs, 3 runs (at most 128 atoms): from 30 s (1 face) to 64 s (7 faces) on 16 vCPUs (Intel Xeon), summing to 2.1 min.", "r²SCAN single point, 10 runs: from 3 s (5 atoms, 252 k-points) to 77 s (30 atoms, 15 k-points, cell with vacuum) on 4 vCPUs (AMD EPYC), summing to 5.6 min.", "r²SCAN single point, 13 runs: from 16 s (10 atoms, 1,008 k-points) to 95 min (90 atoms, 36 k-points, cell with vacuum) on 16 vCPUs, summing to 2.0 h.", "r²SCAN relaxation in a fixed cell, 11 runs (cell with vacuum): from 2.2 min (25 atoms, 20 k-points, 6 steps) to 55 min (90 atoms, 16 k-points, 5 steps) on 16 vCPUs, summing to 2.3 h.", "HSE06 single point, 4 runs: from 9 s (5 atoms, 128 k-points) to 15 min (30 atoms, 15 k-points, cell with vacuum) on 16 vCPUs (AMD EPYC), summing to 37 min.", "HSE06 single point (60 atoms, 6 k-points, cell with vacuum): 47 min on 32 vCPUs (Intel Xeon).", "HSE06 single point with band energies, 4 runs (5 atoms, 128 k-points, bands at 2 k-points): 17 to 20 s each on 16 vCPUs (AMD EPYC), summing to 74 s.", "r²SCAN single point with band energies, 2 runs (5 atoms, bands at 1 k-point): 2 s (128 k-points) and 2 s (256 k-points) on 4 vCPUs (AMD EPYC).", "r²SCAN single point with band energies, 2 runs (cell with vacuum): 79 s (35 atoms, 30 k-points, bands at 22 k-points) and 1.9 h (90 atoms, 36 k-points, bands at 12 k-points) on 16 vCPUs (AMD EPYC).", "Together these used 136 vCPU-hours.", "These runs were for 5 cuts of its faces together."]}}